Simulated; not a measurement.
{"formula": "Cu2HgSiTe2Se2", "space_group": "C2", "property": "dielectric response", "method": {"name": "r²SCAN perturbation theory for the field, and r²SCAN+rVV10 finite displacements for the vibrations, at 0 K", "program": "dft", "known_error": "In our tests against measurements, in r²SCAN, electronic permittivities were typically 5% off (81 crystals)."}, "notes": ["The values leave out spin–orbit coupling.", "The remaining notes are on the crystal's structure and ground state.", "r²SCAN+rVV10 puts Cu's and Ag's filled d levels too high, so such a compound's gap is typically 0.6 to 1.1 eV too narrow, and can close."], "caution": "Some of these results are doubtful; see the notes after them.", "values": {"static_permittivity": null, "electronic_permittivity": null, "ionic_permittivity": null, "refractive_index": null, "principal_refractive_indices": null, "birefringence": null, "reflectance_below_the_gap": null, "electronic_polarisability_Å3_per_formula_unit": null, "static_permittivity_tensor": null, "electronic_permittivity_tensor": null, "born_charges_e": null, "infrared_active_frequencies_cm-1": null, "permittivity_that_each_adds": null, "other_optical_frequencies_cm-1": null, "highest_polar_longitudinal_frequency_cm-1": null}, "structure": {"cell": {"a": 12.661, "b": 5.932, "c": 5.909, "beta": 116.7}, "sites": [["Cu", "4c", 0.2499, 0, 0.2774], ["Hg", "2a", 0, 0.507, 0], ["Si", "2b", 0, 0.0332, 0.5], ["Te", "4c", 0.1391, 0.7859, 0.8607], ["Se", "4c", 0.1297, 0.2366, 0.4011]], "relaxed_in": "r²SCAN+rVV10", "starting_structure": "a calculated one from the Open Quantum Materials Database"}, "ground_state": {"method": "r²SCAN+rVV10", "program": "dft", "energy_above_hull_meV_per_atom": 31, "magnetic_order": "none"}, "notes_on_the_results": {"notes": ["The numbers that follow are only as calculated, and are too unsure to count as results. In r²SCAN+rVV10 the least direct gap is only 0.23 eV, under our limit of 0.3 eV, below which the response to a field may not be converged.", "Electronic permittivity ε∞, with the ions held: 12.63 along b, and from 11.99 to 12.72 in the plane of a and c, with a mean of 12.45. Well below the gap and above the vibrations, the mean gives a refractive index of 3.528, and the birefringence is 0.104. The least direct gap is only 0.23 eV in r²SCAN, whose gaps are usually too narrow, so the electronic permittivity and the figures that follow from it may be too large. In our tests r²SCAN's ε∞ was 7% above measurement in GaAs, but 29% in Cu₂O, whose band edge has d states.", "Born charges in e, as means over directions: Cu +0.93, Hg +2.90 (principal values +2.28, +3.20 and +3.23), Si +2.45, Te −1.45 (principal values −2.40, −1.22 and −0.72), Se −2.16 (principal values −3.37, −1.87 and −1.25).", "Static permittivity, with the ions free and the cell held: 17.5 along b, and from 14.4 to 17.6 in the plane of a and c, with a mean of 16.5. Of the 4.07 that the ions add to the mean permittivity, 0.68 comes from the vibration at 33 cm⁻¹ (kinetic energy 50% Hg, 21% Te, 19% Cu and 10% Se), 0.55 from that at 124 cm⁻¹ (30% Te, 27% Cu, 26% Hg and 17% Se) and 0.54 from that at 35 cm⁻¹ (45% Hg, 21% Te, 21% Cu and 13% Se). The polar vibrations' mean frequency, weighted by what each adds and taken over inverse squares, is 57 cm⁻¹.", "Optical vibrations at Γ, without the longitudinal shift, run from 33 to 390 cm⁻¹, and number 21. The lowest optical vibration's kinetic energy is 50% Hg, 21% Te, 19% Cu and 10% Se, and the highest one's 84% Si and 14% Se. With the field that a long polar wave brings, the highest frequency in any direction is 397 cm⁻¹."]}, "run_times": {"this_property": ["r²SCAN+rVV10 finite-difference Γ-point phonons with their ground state (8 atoms, 200 k-points): 3.6 min on 16 vCPUs (AMD EPYC).", "r²SCAN DFPT permittivity and Born charges with their ground state (8 atoms, 200 k-points, 9×9×9 k-mesh for the density and further k-points of its own for the field's response): 2.8 min on 16 vCPUs (AMD EPYC).", "Together these used 1.7 vCPU-hours."]}}